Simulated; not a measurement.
{"formula": "Nb2TeO8", "space_group": "C2/m", "property": "band gap", "method": {"name": "HSE06, without phonons or spin–orbit coupling, but for the values that name the coupling", "program": "dft", "known_error": "In our tests on 25 oxides of early transition metals to which it gave 2 to 4 eV, HSE06 missed the measured gap, mostly an edge of absorption, by 0.4 eV on average, and was usually too wide."}, "notes": ["HSE06's band edges were sought on its k-mesh, at points where the ground state's bands lie at or near their edges, and where its own levels pointed to a narrower gap. So a place that symmetry doesn't fix is usually taken from those bands, and is only rough.", "The change that spin–orbit coupling makes to the gap is from HSE06 made self-consistent with it.", "Coordinates of k are in the reciprocal axes of the conventional cell."], "structure": {"cell": {"a": 9.078, "b": 6.009, "c": 5.755, "beta": 96.58}, "sites": [["Nb", "4i", 0.3725, 0, 0.3023], ["Te", "2a", 0, 0, 0], ["O", "4i", 0.1589, 0, 0.2449], ["O", "4i", 0.3928, 0, 0.6188], ["O", "8j", 0.1013, 0.2223, 0.8427]], "relaxed_in": "r²SCAN", "starting_structure": "a calculated one from the Alexandria database"}, "values": {"band_gap_eV": 3.9, "gap_type": "indirect", "valence_top_at": "near k = (0, 0.27, 0)", "conduction_bottom_at": "zone-boundary point k = (1, 0, 0)", "least_direct_gap_eV": 3.99, "least_direct_gap_at": "zone-boundary point k = (1, 0, 0)", "band_gap_with_spin_orbit_eV": 3.91, "least_direct_gap_with_spin_orbit_eV": 3.99}, "ground_state": {"method": "r²SCAN", "program": "dft", "energy_above_hull_meV_per_atom": 65, "band_gap_eV": 2.86, "band_gap_with_spin_orbit_eV": 2.86, "magnetic_order": "none"}, "run_times": {"this_property": ["HSE06 single point with band energies, 2 runs (11 atoms): 16 s (3×3×3 k-mesh, bands at 2 k-points) and 25 s (75 k-points, bands at 7 k-points) on 16 vCPUs (AMD EPYC).", "HSE06+SOC single point with band energies (11 atoms, 3×3×3 k-mesh, bands at 2 k-points): 70 s on 16 vCPUs (AMD EPYC).", "Together these used 30 vCPU-minutes."]}}